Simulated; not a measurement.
{"formula": "Ni5Si3", "space_group": "P6_3/mcm", "property": "Bader charges", "method": {"name": "r²SCAN, with Bader's analysis of the density", "program": "our DFT code", "known_error": "In our tests on over 100 crystals, our DFT code's and VASP's mean charges of an element differed by 0.01 e in the median, and by about 0.3 e at most, in perchlorates, where our DFT code's match a calculation with all the electrons."}, "notes": ["Sites are numbered by element in the order of the structure's list, and are given only where an element's atoms differ by 0.05 e or more.", "A Bader charge is not an oxidation state: in a salt it's usually smaller, and in an alloy it also counts how the atoms share the space.", "Our own script averages the atoms' charges, and gives any maximum of the density on a bond between two like atoms of a non-metal or metalloid to those atoms.", "Electrons between the atoms, as in an electride, count as an atom's unless the density has a maximum there."], "caution": "The crystal's structure or ground state is in some doubt; see the notes after the results.", "structure": {"cell": {"a": 6.635, "c": 4.665}, "sites": [["Ni", "4d", "1/3", "2/3", 0], ["Ni", "6g", 0.2613, 0, 0.25], ["Si", "6g", 0.612, 0, 0.25]], "relaxed_in": "r²SCAN", "starting_structure": "a calculated one, made by putting other elements into a structure from the Materials Project or the Crystallography Open Database and relaxing it with the learned potential PET-OMat"}, "values": {"mean_charges_e": {"Ni": -0.24, "Si": 0.39}, "charges_of_unlike_sites_e": {"Ni1": -0.3, "Ni2": -0.19}, "mean_basin_volumes_Å3": {"Ni": 11.3, "Si": 10.8}}, "ground_state": {"method": "r²SCAN", "program": "our DFT code", "energy_above_hull_meV_per_atom": 38, "magnetic_order": "none"}, "notes_on_the_results": {"notes": ["The remaining notes are on the crystal's structure and ground state.", "Another structure of this formula, one built by analogy with a form of Ni₅Ge₃, in space group C2/c, lies 10 meV per atom below the crystal."]}, "run_times": {"this_property": ["Our DFT code, r²SCAN single point with Bader charges (16 atoms, 704 k-points): 69 s on 4 vCPUs (AMD EPYC)."]}}